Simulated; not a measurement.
{"formula": "KNaY2Cl8", "space_group": "P2/m", "property": "spin–orbit splittings at the band edges", "method": {"name": "r²SCAN with spin–orbit coupling", "program": "dft", "known_error": "In our tests on 11 semiconductors with no atom heavier than tellurium, r²SCAN's split-off energies were typically 5% under the measured ones (in Carrier and Wei, arXiv:cond-mat/0403409), while its gaps are usually too narrow, and its spin splittings have had only one test against measurement (Sakano et al., arXiv:1205.3005)."}, "notes": ["The bands, and so the gap, were made self-consistent with spin–orbit coupling, with no atom moved.", "The crystal has an inversion, which with time reversal keeps every level twofold, so no band's spins are split.", "Coordinates of k are in the reciprocal axes of the conventional cell.", "The remaining notes are on the crystal's structure and ground state.", "The gap of a halide in r²SCAN+rVV10 is typically 25 to 35% too narrow, by our tests."], "structure": {"cell": {"a": 6.299, "b": 8.189, "c": 6.678, "beta": 92.55}, "sites": [["K", "1a", 0, 0, 0], ["Na", "1b", 0, 0.5, 0], ["Y", "2l", 0.5, 0.255, 0.5], ["Cl", "2m", 0.2733, 0, 0.6309], ["Cl", "2n", 0.2675, 0.5, 0.6461], ["Cl", "4o", 0.2638, 0.2694, 0.1752]], "relaxed_in": "r²SCAN+rVV10", "starting_structure": "a calculated one from the Alexandria database"}, "values": {"r²SCAN_gap_without_the_coupling_eV": 4.68, "r²SCAN_gap_with_the_coupling_eV": 4.67, "valence_top_at": "near k = (0.06, 0, 0.18)", "conduction_bottom_at": "Γ", "valence_spin_splitting_meV": 0, "valence_spin_splitting_coefficient_α_eV_Å": 0, "conduction_spin_splitting_meV": 0, "conduction_spin_splitting_coefficient_α_eV_Å": 0}, "ground_state": {"method": "r²SCAN+rVV10", "program": "dft", "energy_above_hull_meV_per_atom": 53, "magnetic_order": "none"}, "notes_on_the_results": {"notes": ["Without the coupling, neither edge is a threefold level that lies clear of the other bands, so no split-off energy is given."]}, "run_times": {"this_property": ["r²SCAN single point, 2 runs (12 atoms): 11 s (36 k-points) and 29 s (108 k-points) on 4 vCPUs (Intel Xeon).", "r²SCAN single point with band energies (12 atoms, 36 k-points, bands at 74 k-points): 14 s on 16 vCPUs (Intel Xeon).", "r²SCAN single point with band energies (12 atoms, 36 k-points, bands at 21 k-points): 19 s on 4 vCPUs (Intel Xeon).", "r²SCAN+SOC single point with band energies (12 atoms, 36 k-points, with a search for the band edges over many further k-points): 10 s on 16 vCPUs (AMD EPYC).", "Together these used 10 vCPU-minutes."]}}